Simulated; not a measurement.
{"formula": "Ti4Nb4Mo", "space_group": "I4/mmm", "property": "plasma frequency and Fermi velocity", "method": {"name": "r²SCAN", "program": "The DFT code and BoltzTraP2 26.3.1", "known_error": "In our tests on 28 metals, its plasma frequencies missed the measured ones by 13% in the median and were mostly too high, most of all in the magnets Fe and FeSn, at 1.7 and 2.6 times the measured."}, "notes": ["BoltzTraP2 interpolated the bands from 357 irreducible k-points. The sums over the Fermi surface are at 300 K, without spin–orbit coupling. The plasma frequency is Drude's, unscreened. All electrons are taken to have one mean free path λ, which isn't calculated. Correlations that make electrons heavier are left out."], "values": {"plasma_frequency_eV": 3.96, "rms_fermi_velocity_1e5_m_per_s": 2.69, "resistivity_times_mean_free_path_1e-16_ohm_m2": 9.1, "lowest_plasma_frequency_eV": 2.9, "highest_plasma_frequency_eV": 5.5, "resistivity_times_mean_free_path_along_best_axis_1e-16_ohm_m2": 4.87, "resistivity_times_mean_free_path_along_worst_axis_1e-16_ohm_m2": 16.1}, "structure": {"cell": {"a": 9.758, "c": 3.268}, "sites": [["Ti", "8h", 0.344, 0.344, 0], ["Nb", "8i", 0.3358, 0, 0], ["Mo", "2a", 0, 0, 0]], "relaxed_in": "r²SCAN", "starting_structure": "a calculated one from the Alexandria database"}, "ground_state": {"method": "r²SCAN", "program": "dft", "energy_above_hull_meV_per_atom": 54, "magnetic_order": "none"}, "notes_on_the_results": {"notes": ["The plasma frequency is 2.90 eV in the ab plane and 5.50 along c, with a root mean square of 3.96. On their own k-mesh, these sums have 1.43 states per eV and atom at the Fermi level.", "The resistivity times λ is 16.1 × 10⁻¹⁶ Ω m² in the ab plane and 4.87 along c, with a harmonic mean of 9.10."]}, "run_times": {"this_property": ["r²SCAN single point with band energies (9 atoms, 375 k-points, bands at 78 k-points): 22 s on 4 vCPUs (AMD EPYC).", "r²SCAN single point with band energies, 4 runs (9 atoms, 375 k-points): from 9 s (bands at 134 k-points) to 13 s (bands at 320 k-points) on 16 vCPUs (AMD EPYC), summing to 45 s.", "BoltzTraP2, band interpolation and Boltzmann transport, 3 runs (9 atoms, 12 bands): from 4 s (78 irreducible k-points) to 6 s (357 irreducible k-points) on 4 vCPUs (AMD EPYC), summing to 14 s.", "Together these used 14 vCPU-minutes."]}}